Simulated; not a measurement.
{"formula": "Sc6GeTe5", "space_group": "C2/m", "property": "surface energy and work function", "of": {"face": "(1 0 -1)", "termination": "Sc, with Sc4GeTe5 at 0.25 Å beneath it as cut"}, "method": {"name": "r²SCAN on a slab", "program": "dft", "known_error": "In our r²SCAN tests, work functions were 0.2 eV too low on average and up to 0.7 (37 faces of 16 crystals), and five elements' mean surface energies within 21% of measurement; compounds' are untested."}, "notes": ["The surface stress is rough: in our test on one face of a metal, it went from 0.8 to 1.9 N/m with the mesh and the thickness.", "The cut breaks 9.8 Sc–Te (2.92 to 3.17 Å) and 2.0 Sc–Ge (2.67 Å) bonds per nm², for the two new faces together.", "The slab is bare and stoichiometric. A learned potential (PET-OMat) chose its cut and starting positions, from which r²SCAN relaxed it. A reconstruction may have been missed, and no other thickness was tried.", "The values leave out spin–orbit coupling."], "structure": {"cell": {"a": 7.162, "b": 12.394, "c": 7.142, "beta": 109.48}, "sites": [["Sc", "4i", 0.222, 0, 0.7648], ["Sc", "8j", 0.2266, 0.1512, 0.2292], ["Ge", "2a", 0, 0, 0], ["Te", "2d", 0, 0.5, 0.5], ["Te", "4g", 0, 0.335, 0], ["Te", "4h", 0, 0.1746, 0.5]], "relaxed_in": "r²SCAN", "starting_structure": "a calculated one from the Alexandria database", "slab": {"atoms": 48, "thickness_A": 11.7, "surface_cell": {"a": 8.26, "b": 12.39, "gamma": 90.0}}}, "values": {"surface_energy_J_per_m2": 0.47, "work_function_eV": 3.44, "tensile_surface_stress_averaged_over_directions_N_per_m": 1.8, "outer_atoms_move_out_from_slab_middle_A": {"Sc": -0.53}}, "ground_state": {"method": "r²SCAN", "program": "dft", "energy_above_hull_meV_per_atom": 14, "magnetic_order": "none"}, "run_times": {"this_property": ["The learned potential PET-OMat, first guess at the structure, which DFT may not use (12 atoms): 10 s on 4 vCPUs (AMD EPYC).", "The learned potential PET-OMat, screening and relaxations of candidate slabs, 3 runs (at most 112 atoms): from 47 s (1 face) to 4.2 min (17 faces) on 16 vCPUs (AMD EPYC), summing to 6.1 min.", "r²SCAN relaxation in a fixed cell, 2 runs (48 atoms, cell with vacuum, 5 steps): 45 s (15 k-points) and 51 s (16 k-points) on 16 vCPUs (AMD EPYC).", "r²SCAN relaxation in a fixed cell (24 atoms, 36 k-points, cell with vacuum, 5 steps): 2.0 min on 4 vCPUs (AMD EPYC 9R45).", "r²SCAN single point, 3 runs: from 1.9 min (12 atoms, 690 k-points) to 7.2 min (48 atoms, 35 k-points, cell with vacuum) on 4 vCPUs (Intel Xeon), summing to 13 min.", "r²SCAN single point, 3 runs: from 63 s (48 atoms, 30 k-points, cell with vacuum) to 2.7 min (12 atoms, 805 k-points) on 16 vCPUs, summing to 5.2 min.", "Together these used 4.4 vCPU-hours.", "These runs were for 3 cuts of its faces together."]}}